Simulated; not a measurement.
{"material": "amorphous Al₀.₅Si₀.₅N₁.₁₇ on monolayer WSe₂", "family": "amorphous insulators on monolayer channels", "design": {"channel": "WSe2", "host": "Al", "guest": "Si", "share": 0.5, "nitrogen": 1}, "what": "one periodic stack of amorphous Al₀.₅Si₀.₅N₁.₁₇ and monolayer WSe₂, with two interfaces", "formula": "Al37W12H8N89Se24Si37", "method": "A stack is periodic, with one perfect trigonal prismatic sheet of 12 formula units between the two faces of a film of the insulator. The film was melted and quenched alone by the learned potential PET-MAD, with every mass set to 25 u, and four hydrogens on each face, which extra anions balance (two H₂O in an oxide). Restraints kept it within 21 Å, the anions apart, and each hydrogen on an anion near its face. That potential, with D3's dispersion, laid the sheet on the film and set the stack's height. Then r²SCAN+rVV10 relaxed its atoms for up to about eight steps at Γ, and r²SCAN at one other k-point lined up the sheet and the film's middle by the potentials at their atoms. The insulator's edges are medians over 5 cells of the glass alone, which PET-MAD quenched and r²SCAN relaxed. They are from PBE0 with 1/ε∞ of exact exchange, in one snapshot of PET-MAD's zero-point and 300 K vibrations. The sheet is cut from the 2H crystal, as r²SCAN+rVV10 relaxes that. Its edges are the free sheet's in HSE06, each moved as spin–orbit coupling moves r²SCAN's. The code is our DFT code, but for the crystal, the spin–orbit shifts and the glass's ε∞, which are VASP's.", "check_against_measurements": {"summary": "This method failed its check, against 20 barriers for holes by photoemission on MoS₂ and WS₂ of one or more layers. A change of insulator was 1.31 eV off (root mean square), where 0.5 was allowed and predicting no change gives 1.28. The values were 1.0 eV off, and the worst, one each of TiO₂ and ZnO, 2.5 eV. Three changes of channel on silica were 0.95 eV off, against 0.57. Six conduction edges by internal photoemission were from 0.4 eV too low to 1.4 eV too high. These figures are from before hydrogen was tethered to the anions in the melt. The channel's gap, which the barrier for electrons subtracts, is unchecked, as are the density, the permittivity and the bonds.", "properties": {}}, "caveats": ["The barriers rest on the dipoles of the film's faces, which the potential and the assumed amount of hydrogen set, and the standard errors leave that out. The potential feels no long-range field, and nothing keeps a film unpolarised. So a stack's barriers are for the film's middle, between faces whose own can differ by 2 eV. An insulator that is grown on a sheet may meet it quite differently, and its screening of the sheet's gap isn't included.", "A stack has a gap if r²SCAN gives it over 0.3 eV at its one k-point. The others are averaged in, and the mean is unsound if they are the majority.", "By our own rule, a cell is partly crystallised if its cations' strongest Bragg peak is over half a perfect crystal's. Glassy ones have 0.15 to 0.4 of it, and some lie between.", "The hybrid's gaps of these glasses can miss those of real films by about 2 eV either way. Silica's is 9.9 eV against a measured 8.9 (Afanas'ev and Stesmans, 2000).", "The quick quench leaves defects in some films, such as molecules of water, or silicon with under four anions."], "this_stack": {"electron_barrier_ev": 1.594, "hole_barrier_ev": 0.906, "r2scan_gap_at_one_k_point_ev": 1.223}, "mean_of_all_stacks": {"electron_barrier_ev": 1.005, "hole_barrier_ev": 1.495, "percent_with_a_gap": 93.75}, "partly_crystallised": false, "strongest_bragg_peak_of_the_cations": 0.166, "closest_pair_across_without_hydrogen": {"atoms": "Se–N", "angstrom": 3.09}, "hydrogens_on_no_anion": 0, "oxygens_with_two_or_more_hydrogens": 0, "silicons_with_under_four_anions": 2, "quench_ps": 14.1, "structure_from_learned_potential": {"lattice_angstrom": [[11.424, 0.0, 0.0], [-5.712, 9.894, 0.0], [0.0, 0.0, 26.596]], "sites_fractional": [["W", 0.1648, 0.6621, 0.0604], ["Se", 0.8333, 0.329, 0.9968], ["Se", 0.8314, 0.3294, 0.1223], ["W", 0.3318, 0.9959, 0.0593], ["Se", 0.0004, 0.6637, 0.997], ["Se", 0.9973, 0.6617, 0.1223], ["W", 0.1639, 0.1612, 0.0604], ["Se", 0.8328, 0.8301, 0.9974], ["Se", 0.8314, 0.828, 0.1227], ["W", 0.3317, 0.4955, 0.0604], ["Se", 0.9981, 0.161, 0.9975], ["Se", 0.998, 0.1618, 0.1232], ["W", 0.4995, 0.8285, 0.0603], ["Se", 0.1639, 0.4941, 0.9985], ["Se", 0.1646, 0.4953, 0.123], ["W", 0.4982, 0.3294, 0.0589], ["Se", 0.1652, 0.9957, 0.9973], ["Se", 0.1651, 0.9948, 0.1225], ["W", 0.6652, 0.6631, 0.0595], ["Se", 0.3292, 0.3274, 0.998], ["Se", 0.3325, 0.3289, 0.1226], ["W", 0.8319, 0.9954, 0.0604], ["Se", 0.4977, 0.6618, 0.9973], ["Se", 0.4989, 0.6618, 0.1226], ["W", 0.6669, 0.1626, 0.0592], ["Se", 0.3328, 0.8284, 0.9983], ["Se", 0.3323, 0.8298, 0.122], ["W", 0.8327, 0.4958, 0.0591], ["Se", 0.4986, 0.1617, 0.9965], ["Se", 0.5009, 0.1646, 0.1203], ["W", 0.9986, 0.8291, 0.0599], ["Se", 0.6656, 0.4966, 0.9965], ["Se", 0.6648, 0.4956, 0.1207], ["W", 0.9974, 0.3275, 0.0604], ["Se", 0.6654, 0.9943, 0.9973], ["Se", 0.6652, 0.9961, 0.1228], ["Si", 0.4478, 0.9902, 0.7875], ["Si", 0.2723, 0.9185, 0.3559], ["Al", 0.7719, 0.3842, 0.6851], ["N", 0.3536, 0.7088, 0.4768], ["N", 0.9888, 0.3624, 0.5484], ["Al", 0.6616, 0.1193, 0.3373], ["Al", 0.9715, 0.0662, 0.505], ["N", 0.3267, 0.7994, 0.5682], ["Si", 0.2816, 0.1365, 0.764], ["Al", 0.0139, 0.3156, 0.703], ["Al", 0.4493, 0.8451, 0.3454], ["Al", 0.9546, 0.9836, 0.8639], ["N", 0.8428, 0.0612, 0.5541], ["Al", 0.0962, 0.047, 0.3351], ["N", 0.109, 0.0149, 0.7454], ["N", 0.5383, 0.7449, 0.7236], ["N", 0.2768, 0.9098, 0.8935], ["Al", 0.8087, 0.9636, 0.615], ["N", 0.8756, 0.2962, 0.6568], ["N", 0.7144, 0.544, 0.2457], ["Si", 0.6973, 0.983, 0.8278], ["N", 0.9386, 0.0063, 0.3686], ["Al", 0.4243, 0.4548, 0.8055], ["Al", 0.0259, 0.668, 0.6519], ["N", 0.3234, 0.3035, 0.6213], ["N", 0.6993, 0.4488, 0.4372], ["Si", 0.7752, 0.4126, 0.3853], ["N", 0.5473, 0.9705, 0.5018], ["N", 0.5217, 0.1736, 0.4624], ["Si", 0.7521, 0.7674, 0.4543], ["Al", 0.4715, 0.7379, 0.7896], ["N", 0.4496, 0.6896, 0.3298], ["N", 0.6276, 0.7456, 0.244], ["Al", 0.5274, 0.8728, 0.6849], ["N", 0.4743, 0.3248, 0.3815], ["N", 0.1245, 0.3285, 0.8545], ["Si", 0.7405, 0.7444, 0.811], ["N", 0.3701, 0.2064, 0.7096], ["Si", 0.7112, 0.1609, 0.6419], ["N", 0.0607, 0.7008, 0.2603], ["N", 0.3307, 0.0026, 0.6422], ["N", 0.1641, 0.6106, 0.4135], ["Al", 0.6071, 0.1553, 0.5189], ["N", 0.8457, 0.5256, 0.6348], ["N", 0.6633, 0.2799, 0.3449], ["N", 0.8846, 0.7676, 0.298], ["Si", 0.2452, 0.7575, 0.448], ["N", 0.1425, 0.0763, 0.8649], ["Al", 0.2027, 0.1484, 0.5896], ["N", 0.0978, 0.8332, 0.8147], ["Al", 0.7681, 0.9432, 0.3959], ["Si", 0.5388, 0.6292, 0.3647], ["N", 0.79, 0.779, 0.6008], ["N", 0.9824, 0.909, 0.5265], ["N", 0.0113, 0.012, 0.6258], ["Si", 0.0525, 0.1225, 0.4118], ["Al", 0.7244, 0.5918, 0.63], ["Si", 0.524, 0.3127, 0.4422], ["N", 0.3353, 0.7306, 0.6674], ["N", 0.1481, 0.214, 0.5344], ["N", 0.6702, 0.5702, 0.6942], ["Si", 0.3027, 0.3055, 0.6848], ["Al", 0.8443, 0.2023, 0.4299], ["N", 0.7052, 0.2009, 0.5794], ["N", 0.3463, 0.7194, 0.2382], ["N", 0.857, 0.7528, 0.7626], ["Al", 0.2876, 0.5728, 0.7153], ["N", 0.2981, 0.275, 0.7934], ["Si", 0.1966, 0.6739, 0.2773], ["Si", 0.801, 0.5846, 0.4773], ["N", 0.6164, 0.2199, 0.6729], ["Al", 0.8777, 0.5925, 0.2825], ["N", 0.3462, 0.0608, 0.8029], ["Si", 0.4447, 0.8075, 0.5266], ["N", 0.378, 0.4937, 0.2647], ["Al", 0.0345, 0.5173, 0.3673], ["N", 0.1381, 0.5255, 0.3105], ["Si", 0.967, 0.8687, 0.5876], ["Si", 0.498, 0.2429, 0.3346], ["N", 0.4473, 0.2695, 0.275], ["N", 0.1512, 0.8043, 0.4849], ["N", 0.9093, 0.5562, 0.5114], ["N", 0.6892, 0.0565, 0.3968], ["N", 0.6526, 0.7498, 0.4028], ["Al", 0.5245, 0.0253, 0.4382], ["Si", 0.0518, 0.8791, 0.4754], ["N", 0.9924, 0.1947, 0.45], ["Si", 0.466, 0.68, 0.2607], ["N", 0.8611, 0.0678, 0.8456], ["N", 0.5982, 0.0419, 0.8149], ["N", 0.0973, 0.595, 0.6041], ["Al", 0.0686, 0.6869, 0.546], ["N", 0.3683, 0.0205, 0.2249], ["Al", 0.1529, 0.722, 0.7857], ["Al", 0.2729, 0.9375, 0.5797], ["Si", 0.647, 0.6868, 0.5575], ["Si", 0.4479, 0.1187, 0.6822], ["Si", 0.5533, 0.6058, 0.7177], ["Al", 0.1998, 0.5127, 0.8362], ["Al", 0.6947, 0.9443, 0.5135], ["N", 0.8959, 0.7463, 0.4384], ["Si", 0.2177, 0.2505, 0.8499], ["Si", 0.0349, 0.8468, 0.7583], ["N", 0.1048, 0.7675, 0.7171], ["N", 0.1332, 0.2502, 0.6947], ["Si", 0.3217, 0.1033, 0.2727], ["Al", 0.9133, 0.4102, 0.4854], ["N", 0.4445, 0.98, 0.7219], ["Si", 0.3123, 0.7998, 0.8697], ["N", 0.1472, 0.0162, 0.2698], ["N", 0.8475, 0.7999, 0.8626], ["Al", 0.9359, 0.4329, 0.6058], ["N", 0.2928, 0.5222, 0.5896], ["Si", 0.8391, 0.2077, 0.5468], ["N", 0.2922, 0.8223, 0.3111], ["Si", 0.0596, 0.8427, 0.2845], ["N", 0.1243, 0.0462, 0.4523], ["Al", 0.9634, 0.2389, 0.8219], ["N", 0.2941, 0.6508, 0.8867], ["N", 0.3941, 0.4888, 0.6883], ["Si", 0.9799, 0.4626, 0.762], ["N", 0.0726, 0.554, 0.8119], ["Al", 0.2952, 0.5738, 0.4324], ["Si", 0.715, 0.6901, 0.2764], ["Si", 0.4035, 0.4745, 0.616], ["N", 0.8907, 0.5581, 0.351], ["N", 0.5618, 0.9798, 0.2994], ["Si", 0.2682, 0.6592, 0.6083], ["Al", 0.2876, 0.5104, 0.3244], ["Al", 0.5226, 0.4513, 0.272], ["N", 0.3497, 0.8118, 0.8045], ["N", 0.3671, 0.0772, 0.3326], ["N", 0.6138, 0.5741, 0.324], ["N", 0.6397, 0.8159, 0.8209], ["N", 0.3421, 0.5566, 0.7885], ["N", 0.8373, 0.4857, 0.7446], ["N", 0.8011, 0.9315, 0.4651], ["Si", 0.2165, 0.9707, 0.8482], ["N", 0.5636, 0.5483, 0.5944], ["Al", 0.9252, 0.7394, 0.3691], ["N", 0.3621, 0.8929, 0.4049], ["N", 0.2827, 0.0824, 0.5445], ["N", 0.3691, 0.3037, 0.4638], ["N", 0.9247, 0.2922, 0.7652], ["N", 0.1873, 0.215, 0.3702], ["N", 0.6134, 0.5726, 0.7856], ["N", 0.5768, 0.7834, 0.5453], ["N", 0.8986, 0.378, 0.4083], ["N", 0.0701, 0.8029, 0.5981], ["Si", 0.2481, 0.1629, 0.4975], ["N", 0.3651, 0.4926, 0.3898], ["N", 0.3824, 0.3861, 0.8764], ["Si", 0.761, 0.5821, 0.7472], ["N", 0.7011, 0.6479, 0.5015], ["N", 0.1011, 0.5027, 0.7121], ["N", 0.7812, 0.2268, 0.4897], ["Al", 0.0632, 0.0714, 0.6898], ["N", 0.687, 0.9981, 0.6516], ["Si", 0.3329, 0.3241, 0.4006], ["Al", 0.2821, 0.861, 0.6871], ["Al", 0.42, 0.903, 0.2568], ["N", 0.1038, 0.8741, 0.3526], ["Al", 0.1539, 0.3701, 0.5564], ["H", 0.2891, 0.9688, 0.2006], ["H", 0.3115, 0.4458, 0.2361], ["H", 0.728, 0.5486, 0.2077], ["H", 0.4434, 0.092, 0.2026], ["H", 0.3797, 0.4425, 0.9055], ["H", 0.2684, 0.623, 0.9231], ["H", 0.9113, 0.7613, 0.861], ["H", 0.4455, 0.3514, 0.8869]]}, "structure_after_r2scan": {"lattice_angstrom": [[11.424, 0.0, 0.0], [-5.712, 9.894, 0.0], [0.0, 0.0, 26.596]], "sites_fractional": [["W", 0.1462, 0.6328, 0.0578], ["Se", 0.8148, 0.2998, 0.9933], ["Se", 0.8126, 0.2995, 0.1194], ["W", 0.3127, 0.9669, 0.0566], ["Se", 0.9814, 0.6341, 0.994], ["Se", 0.9782, 0.6315, 0.12], ["W", 0.1449, 0.1314, 0.0578], ["Se", 0.8134, 0.8001, 0.9947], ["Se", 0.8131, 0.7991, 0.1207], ["W", 0.313, 0.4663, 0.0579], ["Se", 0.979, 0.1313, 0.9945], ["Se", 0.9791, 0.1327, 0.1206], ["W", 0.48, 0.7994, 0.0581], ["Se", 0.1461, 0.4657, 0.9952], ["Se", 0.1459, 0.4657, 0.1207], ["W", 0.4797, 0.3006, 0.0559], ["Se", 0.1455, 0.9658, 0.9942], ["Se", 0.1461, 0.9652, 0.1203], ["W", 0.6466, 0.6336, 0.0573], ["Se", 0.3096, 0.2978, 0.9951], ["Se", 0.3138, 0.2989, 0.1201], ["W", 0.8128, 0.9657, 0.0579], ["Se", 0.4796, 0.6331, 0.9949], ["Se", 0.48, 0.6326, 0.1208], ["W", 0.6481, 0.133, 0.0558], ["Se", 0.3138, 0.8002, 0.9958], ["Se", 0.3128, 0.8011, 0.1201], ["W", 0.8137, 0.4661, 0.0562], ["Se", 0.4794, 0.1326, 0.993], ["Se", 0.4833, 0.1362, 0.117], ["W", 0.9795, 0.7991, 0.0574], ["Se", 0.6471, 0.468, 0.9935], ["Se", 0.6461, 0.4653, 0.1186], ["W", 0.9795, 0.2988, 0.0573], ["Se", 0.6462, 0.9639, 0.9942], ["Se", 0.6464, 0.9676, 0.1204], ["Si", 0.4516, 0.9965, 0.7888], ["Si", 0.276, 0.9252, 0.3561], ["Al", 0.7749, 0.3893, 0.686], ["N", 0.3557, 0.7136, 0.4779], ["N", 0.992, 0.3672, 0.551], ["Al", 0.6673, 0.1253, 0.3375], ["Al", 0.9758, 0.0723, 0.5057], ["N", 0.3341, 0.8093, 0.5694], ["Si", 0.2849, 0.1431, 0.7652], ["Al", 0.014, 0.319, 0.704], ["Al", 0.452, 0.8511, 0.3459], ["Al", 0.9604, 0.9878, 0.8631], ["N", 0.8468, 0.0667, 0.5549], ["Al", 0.0981, 0.0553, 0.3344], ["N", 0.1117, 0.0217, 0.7471], ["N", 0.5508, 0.7566, 0.7251], ["N", 0.2839, 0.9149, 0.8944], ["Al", 0.8117, 0.969, 0.6161], ["N", 0.877, 0.3002, 0.6575], ["N", 0.7175, 0.5503, 0.2455], ["Si", 0.7013, 0.9872, 0.8288], ["N", 0.9426, 0.0143, 0.3687], ["Al", 0.4277, 0.4621, 0.8059], ["Al", 0.0304, 0.6754, 0.6528], ["N", 0.3247, 0.31, 0.6219], ["N", 0.703, 0.4553, 0.437], ["Si", 0.7796, 0.4186, 0.3854], ["N", 0.5522, 0.9759, 0.5013], ["N", 0.5277, 0.1798, 0.4622], ["Si", 0.7555, 0.7735, 0.4549], ["Al", 0.4757, 0.7446, 0.7897], ["N", 0.4529, 0.6958, 0.3296], ["N", 0.6311, 0.7512, 0.2436], ["Al", 0.5321, 0.8788, 0.6863], ["N", 0.4787, 0.3305, 0.3814], ["N", 0.1276, 0.3338, 0.8551], ["Si", 0.7432, 0.7489, 0.8121], ["N", 0.372, 0.2123, 0.7104], ["Si", 0.7129, 0.1651, 0.6425], ["N", 0.0645, 0.7083, 0.2601], ["N", 0.3337, 0.008, 0.644], ["N", 0.1706, 0.6184, 0.413], ["Al", 0.6109, 0.1605, 0.5192], ["N", 0.851, 0.5314, 0.6361], ["N", 0.6682, 0.2857, 0.3445], ["N", 0.888, 0.7734, 0.2984], ["Si", 0.2491, 0.7636, 0.4485], ["N", 0.1489, 0.083, 0.8668], ["Al", 0.2056, 0.1535, 0.5903], ["N", 0.1019, 0.8397, 0.8163], ["Al", 0.7726, 0.9508, 0.3965], ["Si", 0.5422, 0.6357, 0.3648], ["N", 0.7945, 0.7854, 0.6013], ["N", 0.9864, 0.9145, 0.527], ["N", 0.0178, 0.0192, 0.6263], ["Si", 0.0574, 0.1287, 0.4123], ["Al", 0.7292, 0.5969, 0.6308], ["Si", 0.5283, 0.3178, 0.4422], ["N", 0.3397, 0.7361, 0.6692], ["N", 0.1521, 0.2202, 0.5347], ["N", 0.6745, 0.5783, 0.6948], ["Si", 0.3056, 0.3122, 0.6856], ["Al", 0.8494, 0.2099, 0.4308], ["N", 0.7037, 0.1999, 0.5798], ["N", 0.351, 0.7274, 0.2383], ["N", 0.8605, 0.7582, 0.764], ["Al", 0.2855, 0.5744, 0.7157], ["N", 0.3032, 0.2818, 0.7951], ["Si", 0.2002, 0.6809, 0.2771], ["Si", 0.8052, 0.5909, 0.4773], ["N", 0.6192, 0.2255, 0.6736], ["Al", 0.8817, 0.5996, 0.2821], ["N", 0.3497, 0.0665, 0.8038], ["Si", 0.4491, 0.8141, 0.5272], ["N", 0.3806, 0.5, 0.2644], ["Al", 0.039, 0.524, 0.3674], ["N", 0.1415, 0.5316, 0.3101], ["Si", 0.9715, 0.875, 0.5882], ["Si", 0.503, 0.2494, 0.3345], ["N", 0.4508, 0.2763, 0.2751], ["N", 0.1545, 0.8097, 0.4852], ["N", 0.9137, 0.5633, 0.5115], ["N", 0.695, 0.0646, 0.3974], ["N", 0.6559, 0.7563, 0.403], ["Al", 0.5303, 0.0313, 0.438], ["Si", 0.0561, 0.8856, 0.4761], ["N", 0.9977, 0.2016, 0.4505], ["Si", 0.4694, 0.6863, 0.2605], ["N", 0.8656, 0.0718, 0.8456], ["N", 0.6006, 0.0453, 0.8173], ["N", 0.1034, 0.6034, 0.6044], ["Al", 0.0714, 0.6926, 0.5468], ["N", 0.3733, 0.0277, 0.2253], ["Al", 0.1561, 0.7284, 0.7866], ["Al", 0.2773, 0.9445, 0.5815], ["Si", 0.651, 0.6925, 0.5583], ["Si", 0.4511, 0.1247, 0.6837], ["Si", 0.5578, 0.6139, 0.7182], ["Al", 0.2029, 0.5172, 0.8354], ["Al", 0.6991, 0.9505, 0.5142], ["N", 0.8994, 0.7523, 0.4386], ["Si", 0.2229, 0.2574, 0.8516], ["Si", 0.0386, 0.8531, 0.7599], ["N", 0.1085, 0.7739, 0.7186], ["N", 0.1359, 0.2565, 0.6958], ["Si", 0.3252, 0.1102, 0.2729], ["Al", 0.9177, 0.4161, 0.4873], ["N", 0.4494, 0.9871, 0.7233], ["Si", 0.3167, 0.8036, 0.8701], ["N", 0.1508, 0.0232, 0.2698], ["N", 0.8505, 0.8037, 0.8637], ["Al", 0.9452, 0.4402, 0.6087], ["N", 0.2979, 0.53, 0.5905], ["Si", 0.8416, 0.213, 0.5483], ["N", 0.2955, 0.8288, 0.3112], ["Si", 0.0632, 0.8496, 0.2847], ["N", 0.1283, 0.0523, 0.4528], ["Al", 0.9667, 0.2436, 0.8224], ["N", 0.299, 0.6544, 0.8865], ["N", 0.3983, 0.496, 0.6887], ["Si", 0.9814, 0.4674, 0.7626], ["N", 0.0761, 0.5597, 0.8121], ["Al", 0.3003, 0.5801, 0.433], ["Si", 0.7188, 0.6965, 0.2763], ["Si", 0.4076, 0.4814, 0.6168], ["N", 0.8942, 0.5646, 0.3508], ["N", 0.5665, 0.9846, 0.3001], ["Si", 0.2742, 0.6679, 0.6092], ["Al", 0.2913, 0.5171, 0.3244], ["Al", 0.5256, 0.4578, 0.2715], ["N", 0.353, 0.8174, 0.8051], ["N", 0.3719, 0.0834, 0.3323], ["N", 0.6164, 0.5809, 0.3235], ["N", 0.642, 0.8199, 0.8228], ["N", 0.3449, 0.5628, 0.7875], ["N", 0.8381, 0.4893, 0.7458], ["N", 0.8047, 0.9374, 0.4657], ["Si", 0.222, 0.9772, 0.8496], ["N", 0.5681, 0.5542, 0.5953], ["Al", 0.9291, 0.7453, 0.3693], ["N", 0.3671, 0.899, 0.4048], ["N", 0.2873, 0.0883, 0.5452], ["N", 0.3735, 0.3085, 0.4637], ["N", 0.9262, 0.2967, 0.7663], ["N", 0.1918, 0.2202, 0.3704], ["N", 0.6172, 0.5792, 0.7862], ["N", 0.5809, 0.7889, 0.5454], ["N", 0.9033, 0.3852, 0.4087], ["N", 0.0743, 0.8093, 0.5988], ["Si", 0.2524, 0.169, 0.4985], ["N", 0.369, 0.4985, 0.3895], ["N", 0.3867, 0.397, 0.8775], ["Si", 0.7638, 0.5875, 0.7479], ["N", 0.7057, 0.6542, 0.502], ["N", 0.1004, 0.5065, 0.7118], ["N", 0.7867, 0.2341, 0.4908], ["Al", 0.0683, 0.0776, 0.6907], ["N", 0.6902, 0.0031, 0.6525], ["Si", 0.3374, 0.3298, 0.4007], ["Al", 0.2866, 0.8669, 0.6889], ["Al", 0.4246, 0.9097, 0.2576], ["N", 0.1073, 0.8804, 0.352], ["Al", 0.158, 0.3749, 0.5591], ["H", 0.2957, 0.9759, 0.2004], ["H", 0.3136, 0.4525, 0.2359], ["H", 0.7308, 0.5548, 0.2075], ["H", 0.4505, 0.0998, 0.2041], ["H", 0.3811, 0.4551, 0.9053], ["H", 0.2729, 0.6252, 0.9226], ["H", 0.9152, 0.7662, 0.8614], ["H", 0.4534, 0.3677, 0.8889]]}, "definitions": "The barrier for holes is the channel's valence edge less the insulator's, and that for electrons is the insulator's conduction edge less the channel's. By our own rule, the glass's valence edge passes over one filled level for every 20 anions, which in oxides usually puts it 0.2 to 0.7 eV under the highest, and with nitrogen can put it further. Its conduction edge passes over up to as many empty levels that are spread over fewer than ten atoms.", "run_times": ["r²SCAN and HSE06 on the channel in our DFT code, 2 runs (3 to 12 atoms): 24 to 45 s each on 16 vCPUs (AMD EPYC, Intel Xeon).", "melt, quench and vibrations of the glass with PET-MAD, 6 runs (130 atoms): 1,259 to 3,785 s each on 4 vCPUs (AMD EPYC, Intel Xeon).", "r²SCAN relaxation of the glass in our DFT code, 5 runs (130 atoms): 117 to 394 s each on 16 vCPUs (AMD EPYC, Intel Xeon).", "levels of the glass in our DFT code, once with HSE06 and twice with dielectric-dependent PBE0, 5 runs (130 atoms): 137 to 277 s each on 16 vCPUs (AMD EPYC, Intel Xeon).", "r²SCAN relaxation of the glass in our DFT code, with no result: 255 s on 16 vCPUs (Intel Xeon).", "melt and quench of the film with PET-MAD, 16 runs (171 atoms): 2,177 to 3,302 s each on 4 vCPUs (AMD EPYC).", "relaxation of the sheet on the film with PET-MAD and D3, 16 runs (207 atoms): 359 to 943 s each on 4 vCPUs (AMD EPYC).", "r²SCAN+rVV10 relaxation of the stack in our DFT code, 16 runs (207 atoms): 64 to 144 s each on 16 vCPUs (AMD EPYC, Intel Xeon)."]}